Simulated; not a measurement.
{"formula": "TlPdInCl6", "space_group": "P312", "property": "refractive index and optical absorption", "method": {"name": "r²SCAN+rVV10 by independent particles, moved to HSE06's gap, without excitons, local fields, phonons or spin–orbit coupling", "program": "dft", "known_error": "We have no test on magnets, and in our tests on 54 other crystals with direct gaps over 1.2 eV, it missed the refractive index measured below the gap by 3% on average."}, "notes": ["In a magnet one shift for all transitions is crude, and those within an ion's own shell, which colour many such crystals, are missing. With Tl, spin–orbit coupling could lower the edge by anything from almost nothing to about 1.2 eV, and no value from this spectrum is corrected for that. If p, d or f levels of Tl form a band edge, spin–orbit coupling mixes them, which can brighten a weak or forbidden transition, though not one that parity forbids.", "Spin–orbit coupling, which is left out, may change the gap and this spectrum.", "The onsets share the error of HSE06's gap. In our one test on a magnet of a 4d or 5d metal HSE06's gap was about 2 eV wider than the measured one, and in 44 magnetic insulators of 3d metals it missed by 0.7 eV on average.", "The remaining notes are on the crystal's structure and ground state.", "Without a U, the gap in r²SCAN+rVV10 of a compound with moments on an open d shell can be several times too narrow.", "r²SCAN+rVV10 can choose the wrong magnetic order, or give one to a crystal that really has none."], "caution": "Some of these results are doubtful; see the notes after them.", "structure": {"cell": {"a": 6.508, "c": 6.962}, "sites": [["Tl", "1a", 0, 0, 0], ["Pd", "1d", "1/3", "2/3", 0.5], ["In", "1f", "2/3", "1/3", 0.5], ["Cl", "6l", 0.0014, 0.3665, 0.707]], "relaxed_in": "r²SCAN+rVV10", "starting_structure": "a calculated one from the Alexandria database"}, "values": {"refractive_index_at_long_wavelengths": 1.93, "electronic_permittivity": 3.74, "refractive_index_at_589_nm": 2.03, "refractive_index_at_589_nm_by_polarisation": {"across c": 2.02, "along c": 2.05}, "birefringence_at_long_wavelengths": 0.01, "birefringence_at_589_nm": 0.036, "abbe_number": null, "onset_of_direct_absorption_at_1_per_μm_eV": 2.48, "onset_above_band_gap_eV": 0.11, "onset_of_direct_absorption_at_10_per_μm_eV": 3.31, "direct_absorption_at_589_nm_per_μm": 0, "efficiency_of_an_ideal_solar_cell_0.5_μm_thick_by_direct_absorption_percent": 8.7}, "ground_state": {"method": "r²SCAN+rVV10", "program": "dft", "energy_above_hull_meV_per_atom": 49, "magnetic_order": "antiferromagnetic"}, "notes_on_the_results": {"notes": ["Every transition is moved up by 1.07 eV, which makes the least direct gap 2.46 eV, as in HSE06. The band gap in HSE06 is 2.38 eV, and without phonons nothing is absorbed between the two.", "The transition across r²SCAN+rVV10's least direct gap is forbidden or nearly so: its Kane energy 2|p|²/m is under 0.01 eV. No transition at that point up to 3.0 eV higher has a mean Kane energy of 1 eV.", "The polarisations' onsets lie close together: their spread, from where one reaches 1 per μm to where all do, is 0.06 eV.", "Up to 9 eV, the mean ε₂, smoothed by 0.1 eV, has 7 peaks, of which the lowest in energy and the most prominent are 0.81 at 2.6 eV, 2.7 at 5.3 eV, 4.1 at 6.8 eV and 3.4 at 8.4 eV.", "The mean index rises by 0.2156 from 656 to 486 nm, for an Abbe number of 4.8, which doesn't count, since the crystal absorbs at or near those wavelengths.", "Sunlight (AM1.5G) offers 7.8 mA/cm² above the band gap of 2.38 eV, of which a film 500 nm thick on a mirror, with no reflection at its front, absorbs 4.6 by direct transitions. With only the radiative loss of a perfect absorber with that gap, a film's efficiency would be 8.7%.", "The order of its spins splits polarisations that the given structure makes alike, so the spread of the onsets is unsure, and the birefringence may owe something to that order."]}, "run_times": {"this_property": ["HSE06 single point with band energies (18 atoms, 18 k-points, bands at 7 k-points, spin-polarised): 5.1 min on 16 vCPUs (Intel Xeon).", "r²SCAN+rVV10 single point with independent-particle optics (18 atoms, 96 k-points, 187 bands, k·p interpolation between the k-points, spin-polarised): 3.1 min on 16 vCPUs (Intel Xeon).", "r²SCAN+rVV10 single point with independent-particle optics (18 atoms, 96 k-points, 1 k-point for the optics, 38 empty bands, spin-polarised): 1.8 min on 16 vCPUs (Intel Xeon).", "Together these used 2.6 vCPU-hours."]}}